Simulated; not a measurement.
{"formula": "TaN", "space_group": "P-6m2", "property": "optical response and colour of a metal", "method": {"name": "r²SCAN", "program": "dft", "known_error": "In our tests on 21 metals, its reflectance near 633 nm missed the measured one by 4 percentage points in the median, but by 19 to 28 in copper, TiN and AuAl₂, and in an earlier test by 38 in VN."}, "notes": ["The spectrum is that of independent particles, without local fields or spin–orbit coupling. The free electrons' damping isn't calculated, but taken as 0.1 eV. The transitions between bands are smeared by 0.1 eV, and their lifetimes, which would smooth peaks and dips, are left out.", "A reflectance is a flat surface's at normal incidence, and the colour is that of its mirror reflection in daylight. They and ε are means over polarisations. The film is free-standing and has that mean ε, and the sunlight is AM1.5G. The sphere is far smaller than the wavelength, and a value for a range is a mean over photon energy.", "The remaining notes are on the crystal's structure and ground state.", "A real form can lie above another if it is made at high pressure or temperature. DFT can also misrank two forms, as r²SCAN puts rutile above anatase, and hcp Co above bcc."], "caution": "Some of these results are doubtful; see the notes after them.", "structure": {"cell": {"a": 2.936, "c": 2.885}, "sites": [["Ta", "1a", 0, 0, 0], ["N", "1d", "1/3", "2/3", 0.5]], "relaxed_in": "r²SCAN", "starting_structure": "a measured one from the Crystallography Open Database"}, "values": {"unscreened_plasma_energy_of_free_electrons_eV": null, "polarisation_of_plasmon_and_onset": "none, as they are those of the mean ε", "lowest_plasmon_eV": null, "interband_onset_eV": null, "reflectance_percent": {"450 nm": 42, "550 nm": 41, "633 nm": 41, "650 nm": 41}, "permittivity_at_633_nm": {"ε1": 18, "ε2": 9.1}, "interband_ε2": {"0.5 eV": 8.4, "0.75 eV": 6.8, "1 eV": 5.9, "1.25 eV": 5.5, "1.5 eV": 5.7, "2 eV": 9.3, "3 eV": 13, "5 eV": 9.6}, "colour_CIELAB": {"L*": 70, "a*": 0, "b*": -1, "C*": 1}, "sunlight_absorbed_by_an_opaque_piece_percent": 60, "daylight_through_a_10_nm_film_percent": 32, "width_of_hyperbolic_range_eV": 0.0, "absorption_of_a_small_sphere_in_water_um2_per_um3": {"400 to 700 nm": 5.5, "700 to 1350 nm": 1.8}, "mean_interband_ε2_from_800_to_2500_nm": 6.3}, "ground_state": {"method": "r²SCAN", "program": "dft", "energy_above_hull_meV_per_atom": 22, "magnetic_order": "none"}, "notes_on_the_results": {"notes": ["In this method it is a semimetal, whose few free carriers depend on how the Fermi level is smeared. Their plasma energy comes out about 0.9 eV (1.0 across c and 0.8 along c), which is too rough to count as a value, and the plasmon gets none either.", "Up to 8 eV, the mean ε₂ of the transitions between bands has local peaks of 17 at 3.4 eV, 12 at 5.8 eV and 12 at 6.8 eV. It is already over 1 at 0.3 eV, the lowest energy that is looked at, so no onset is given.", "At 633 nm, depending on the polarisation, it reflects 43% across c and 37% along c, a contrast of 7 points by the unrounded values.", "The absorption of a small sphere of it in water has no strong, clear peak between 0.5 and 5 eV, but rises to 33 μm² per μm³ by 5 eV. The sphere's plasmon needs ε₁ near −3.5 and a small ε₂.", "From 7.11 eV to 7.82 eV, ε₁ is negative for one polarisation and positive for another, and that is the widest of several such stretches. But to count as hyperbolic it has to be larger in size than ε₂ in both, and no such range is 0.05 eV wide. Within that stretch it comes nearest at 7.48 eV, where ε is 5.2 + 9.7i across c and −3.1 + 10i along c.", "The remaining notes are on the crystal's structure and ground state.", "The crystal lies 22 meV per atom above another structure of this formula, a measured one (COD 2106407) in space group P-62m."]}, "run_times": {"this_property": ["r²SCAN single point with independent-particle optics (2 atoms, 15×15×15 k-mesh, 14 empty bands): 9.0 min on 4 vCPUs (AMD EPYC)."]}}